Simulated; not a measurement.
{"formula": "AgInSn2", "space_group": "R3m", "property": "relaxed structure and formation energy", "method": {"name": "r²SCAN", "program": "dft", "known_error": "On alloys and other crystals with few anions or none in our tests, it missed measured formation enthalpies by 0.05 eV per atom and volumes by 1.5% on average. Its competing phases and elements may have used any of our builds. Put on one zero, their energies agreed within 0.13 meV per atom in nine of ten, but about one magnetic run in fifty ended in another state."}, "notes": ["A learned potential took the relaxation's first steps, and DFT finished it. No distortion of lower symmetry was looked for, except any that an order of spins or orbitals brings, so the crystal may be unstable against one.", "The values with spin–orbit coupling rest on a further run, with no atom moved. All the others leave it out.", "The hull is built from a list of measured and predicted phases of these elements, in the same method. Most of those were relaxed by a learned potential and then loosely by DFT, which in a few left the potential's cell as it was.", "In our tests the cohesive energies of 22 transition metals missed by 0.4 eV per atom on average, and a compound carries its elements' errors in proportion.", "The states at the Fermi level are averaged over about 0.1 eV.", "A label such as Sn1 counts that element's sites, in the structure's order.", "The formation energy is relative to fcc Ag, tetragonal In and grey Sn.", "Our list of phases has no other structure of this formula, so none was compared.", "r²SCAN puts grey tin, the reference for Sn, about 0.1 eV per atom too far below white tin, the metal (against the real difference in Mehl et al., arXiv:2010.07168). So a metal's formation energy can be about 0.1 eV too high for each Sn atom, as our fit to measured intermetallics also finds, with a wide scatter. That changes its energy above the hull only where elemental Sn is a competing phase."], "structure": {"cell": {"a": 4.514, "c": 17.756}, "sites": [["Ag", "3a", 0, 0, 0], ["In", "3a", 0, 0, 0.167], ["Sn", "3a", 0, 0, 0.4044], ["Sn", "3a", 0, 0, 0.5915]], "relaxed_in": "r²SCAN", "before_relaxation": {"source": "a calculated one from the Alexandria database", "space_group": "R3m", "cell": {"a": 4.649, "c": 17.297}, "sites": [["Ag", "3a", 0, 0, 0], ["In", "3a", 0, 0, 0.1727], ["Sn", "3a", 0, 0, 0.4008], ["Sn", "3a", 0, 0, 0.5991]]}}, "values": {"formation_energy_eV_per_atom": 0.118, "energy_above_hull_meV_per_atom": 149, "cohesive_energy_eV_per_atom": 2.83, "band_gap_eV": 0.0, "states_at_fermi_level_per_eV_per_atom": 0.46, "unenhanced_sommerfeld_coefficient_mJ_per_K2_per_mol_of_atoms": 1.07, "density_g_per_cm3": 7.32, "volume_Å3_per_atom": 26.11, "magnetic_order": "none", "formation_energy_with_spin_orbit_eV_per_atom": 0.119, "band_gap_with_spin_orbit_eV": 0.0, "states_at_fermi_level_with_spin_orbit_per_eV_per_atom": 0.45, "dimensions_of_bonding": 3, "is_polar": true, "nearest_neighbours_Å": {"Ag–Sn": 2.9, "Ag–In": 2.97}, "neighbours": {"Ag": "6 Sn (3 at 2.90 and 3 at 2.93 Å) and 1 In at 2.97 Å", "In": "1 Ag at 2.97 Å and 6 Sn (3 at 3.07 and 3 at 3.11 Å)", "Sn1": "3 Ag at 2.90 Å, 3 In at 3.11 Å and 1 Sn at 3.32 Å", "Sn2": "3 Ag at 2.93 Å, 3 In at 3.07 Å and 1 Sn at 3.32 Å"}, "lowest_mixture_of_other_formulas": [{"formula": "Sn", "share_of_atoms": 0.5}, {"formula": "AgIn2", "space_group": "Fm-3m", "share_of_atoms": 0.3, "formation_energy_eV_per_atom": -0.066, "structure_is_by_analogy": true}, {"formula": "Ag3In", "space_group": "Pmmn", "share_of_atoms": 0.2, "formation_energy_eV_per_atom": -0.054, "structure_is_by_analogy": true}], "energy_above_that_mixture_meV_per_atom": 149}, "notes_on_the_results": {"notes": ["The AgIn₂ in the mixture lies 19 meV per atom below a measured form, which is in space group I4/mcm (COD 1509415).", "No moments survive from a start with parallel spins."]}, "run_times": {"relaxation_and_ground_state": ["The learned potential PET-MAD, first guess at the structure, which DFT may not use (4 atoms): 13 s on 4 vCPUs (AMD EPYC).", "r²SCAN single point, 3 runs (4 atoms): from 9 s (108 k-points, spin-polarised) to 14 s (320 k-points, spin-polarised, light settings) on 4 vCPUs (Intel Xeon), summing to 33 s.", "r²SCAN relaxation (4 atoms, 432 k-points, 6 steps): 23 s on 4 vCPUs (Intel Xeon).", "r²SCAN relaxation (4 atoms, 2,646 k-points, 5 steps): 31 s on 16 vCPUs (Intel Xeon).", "r²SCAN single point with band energies (4 atoms, 500 k-points, bands at 278 k-points): 24 s on 4 vCPUs (Intel Xeon).", "r²SCAN single point with density of states (4 atoms, 1,600 k-points): 42 s on 4 vCPUs (Intel Xeon).", "r²SCAN+SOC single point with density of states (4 atoms, 1,600 k-points): 54 s on 16 vCPUs (Intel Xeon).", "Together these used 32 vCPU-minutes."]}}